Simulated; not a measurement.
{"formula": "Pb2(PO4)I", "space_group": "P2_1/c", "property": "band gap under pressure", "method": {"name": "r²SCAN, from cells of slightly less and more volume with the shape and atoms relaxed, at 0 K", "program": "dft", "known_error": "In our tests of r²SCAN on nine mostly stiff crystals without moments, the gap's dE/d ln V was on average 1.0 eV from the measured one and its dE/dP 7 meV per GPa, though a soft crystal's error per GPa can be many times that."}, "notes": ["The slopes leave out spin–orbit coupling, which can change them.", "The remaining notes are on the crystal's structure and ground state.", "The gap in r²SCAN is typically 20 to 30% too narrow, by our tests.", "With spin–orbit coupling a gap in r²SCAN is usually too narrow, so it needn't be nearer the real one than the gap without."], "caution": "Some of these results are doubtful; see the notes after them.", "structure": {"cell": {"a": 9.169, "b": 8.771, "c": 8.648, "beta": 111.19}, "sites": [["Pb", "4e", 0.1522, 0.2029, 0.0441], ["Pb", "4e", 0.2694, 0.6752, 0.975], ["P", "4e", 0.0401, 0.5496, 0.2307], ["O", "4e", 0.0825, 0.5969, 0.4144], ["O", "4e", 0.0926, 0.1153, 0.7268], ["O", "4e", 0.1137, 0.6664, 0.1463], ["O", "4e", 0.1402, 0.0618, 0.3594], ["I", "4e", 0.4991, 0.0621, 0.7513]], "relaxed_in": "r²SCAN", "starting_structure": "a calculated one from the Materials Project"}, "values": {"gap_slope_with_pressure_meV_per_GPa": null, "gap_slope_with_log_volume_eV": null, "least_direct_gap_slope_with_log_volume_eV": -2.61, "hydrostatic_bulk_modulus_GPa": 26.0}, "ground_state": {"method": "r²SCAN", "program": "dft", "energy_above_hull_meV_per_atom": 0, "band_gap_eV": 3.28, "band_gap_with_spin_orbit_eV": 2.73, "magnetic_order": "none"}, "notes_on_the_results": {"notes": ["With 2% less and more volume (steps of 0.02 in ln V), and the shape and atoms relaxed, the pressure changes by +0.55 and −0.49 GPa, which is a bulk modulus of 26.0 GPa. Each 1% of volume changes a by 0.60%, b by 0.12% and c by 0.36%, and the angles too.", "The r²SCAN gap changes by +44 meV when squeezed and by −53 meV when stretched. Those make no single slope. The squeezed side alone gives a dE/d ln V of −2.20 eV and the stretched side −2.67, and neither counts as a result.", "The least direct gap changes by +49 meV when squeezed and by −55 meV when stretched, so its dE/d ln V is −2.61 eV and its dE/dP is 100.6 meV per GPa.", "The remaining notes are on the crystal's structure and ground state.", "The ground state's band edges weren't searched for again with spin–orbit coupling, so its gap with that may be too wide."]}, "run_times": {"this_property": ["r²SCAN relaxation in a fixed cell, 7 runs (32 atoms, 72 k-points): from 33 s (1 step) to 3.2 min (7 steps) on 16 vCPUs, summing to 11 min.", "r²SCAN single point with band energies, 3 runs (32 atoms, 16 k-points, bands at 49 k-points): 19 to 61 s each on 16 vCPUs, summing to 2.1 min.", "Together these used 3.4 vCPU-hours."]}}